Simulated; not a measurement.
{"formula": "Ti2InN", "space_group": "P6_3/mmc", "property": "pair of antisites", "of": {"defect": "In and Ti on each other's sites", "charge": 0}, "method": {"name": "r²SCAN supercell, relaxed in a fixed cell", "program": "dft", "known_error": "It wasn't checked against measurement; in seven tests a larger cell changed it by up to 0.34 eV, and may change it by more where the two atoms aren't neighbours or leave their sites."}, "notes": ["Two nearby atoms of unlike elements, from among In and Ti, were exchanged in a supercell of 96 atoms that repeats every 10.6 Å, and all atoms were relaxed in the fixed cell."], "values": {"energy_to_exchange_two_nearby_atoms_eV": 3.62}, "structure": {"cell": {"a": 3.072, "c": 14.001}, "sites": [["Ti", "4f", "1/3", "2/3", 0.5795], ["In", "2c", "1/3", "2/3", 0.25], ["N", "2a", 0, 0, 0]], "relaxed_in": "r²SCAN", "starting_structure": "a calculated one from the Materials Project"}, "ground_state": {"method": "r²SCAN", "program": "dft", "energy_above_hull_meV_per_atom": 0, "magnetic_order": "none"}, "notes_on_the_results": {"notes": ["The pair is In–Ti (2.97 Å), whose exchange takes 3.62 eV.", "The mean distance to the atoms that were nearest to each site goes from 3.02 to 2.98 Å with Ti on In's site and from 2.09 to 2.44 Å with In on Ti's site.", "The exchanged atoms' moments: Ti +0.9 μB, against +0.0 on its own site. Each is counted in a sphere whose size follows the atom's shortest bond, so part of a change can come from that. It has a moment of 1.72 μB.", "A learned potential (PET-OMat) gave DFT its first guess, and found no other low minimum by pushing the atoms around this pair, leaving aside any in which it goes back."]}, "run_times": {"this_property": ["The learned potential PET-OMat, relaxations of a supercell with an antisite pair (96 atoms, 1 defect position): 32 s on 16 vCPUs (AMD EPYC).", "r²SCAN relaxation in a fixed cell, 3 runs (96 atoms, 18 k-points): from 23 min (4 steps) to 62 min (spin-polarised, 4 steps) on 16 vCPUs, summing to 1.9 h.", "r²SCAN single point (96 atoms, 18 k-points, spin-polarised): 15 min on 16 vCPUs (Intel Xeon).", "r²SCAN single point, 2 runs (8 atoms): 5 s (216 k-points) and 15 s (1,728 k-points) on 4 vCPUs (Intel Xeon).", "r²SCAN single point (96 atoms, 144 k-points, spin-polarised): 3.8 h on 32 vCPUs (AMD EPYC).", "Together these used 156 vCPU-hours.", "Its runs, timed or not, include those on the perfect crystal."]}}